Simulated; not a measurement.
{"formula": "C16H20CoMo6N6O22", "space_group": "P-1", "property": "relaxed structure and formation energy", "method": {"name": "r²SCAN+rVV10", "program": "dft", "known_error": "On molecular and organic crystals with hydrogen in our tests, none with a Hubbard U, it put 14 formation energies 0.1 eV per atom below their measured enthalpies, and made volumes 5% too small, on average. Its competing phases and elements may have used any of our builds. Put on one zero, their energies agreed within 0.13 meV per atom in nine of ten, but about one magnetic run in fifty ended in another state."}, "notes": ["The hull is built from a list of measured and predicted phases of these elements, in the same method. Most of those were relaxed by a learned potential and then loosely by DFT, which in a few left the potential's cell as it was.", "In our tests the cohesive energies of 22 transition metals missed by 0.4 eV per atom on average, and a compound carries its elements' errors in proportion.", "The formation energy leaves out zero-point energy, which matters with so much hydrogen, and in our tests those of compounds rich in N–H bonds lay 0.06 to 0.19 eV per atom below their measured enthalpies.", "An organic compound can lie far above the hull and still keep, since its bonds change only over high barriers.", "The groups are judged by their atoms' distances, and leave out bonds to metals.", "A label such as Mo1 counts that element's sites, in the structure's order.", "Our list of phases has no other structure of this formula, so none was compared.", "Without a U, the gap in r²SCAN+rVV10 of a compound with moments on an open d shell can be several times too narrow.", "r²SCAN+rVV10 can choose the wrong magnetic order, or give one to a crystal that really has none."], "caution": "Some of these results are doubtful; see the notes after them.", "structure": {"cell": {"a": 7.59, "b": 9.994, "c": 10.152, "alpha": 106.77, "beta": 92.26, "gamma": 99.19}, "sites": [["Co", "1a", 0, 0, 0], ["Mo", "2i", -0.004, 0.0954, 0.3803], ["Mo", "2i", 0.3043, 0.1949, 0.6433], ["Mo", "2i", 0.5059, 0.9257, 0.642], ["C", "2i", 0.1603, 0.7199, 0.8872], ["C", "2i", 0.1685, 0.6069, 0.3022], ["C", "2i", 0.1851, 0.6418, 0.0689], ["C", "2i", 0.2195, 0.6133, 0.9306], ["C", "2i", 0.2152, 0.5373, 0.3932], ["C", "2i", 0.2245, 0.5698, 0.1685], ["C", "2i", 0.3243, 0.4603, 0.1316], ["C", "2i", 0.3704, 0.3965, 0.2277], ["O", "2i", -0.0018, 0.728, 0.5912], ["O", "2i", 0.0109, 0.0301, 0.2029], ["O", "2i", 0.0468, 0.1264, 0.5974], ["O", "2i", 0.2537, 0.96, 0.6198], ["O", "2i", 0.2586, 0.0882, 0.4101], ["O", "2i", 0.2613, 0.1009, 0.0154], ["O", "2i", 0.3173, 0.2371, 0.821], ["O", "2i", 0.3336, 0.3546, 0.6074], ["O", "2i", 0.4249, 0.7513, 0.6255], ["O", "2i", 0.4508, 0.9953, 0.1832], ["O", "2i", 0.4808, 0.8736, 0.4043], ["N", "2i", 0.0929, 0.8082, 0.9904], ["N", "2i", 0.1074, 0.7587, 0.0989], ["N", "2i", 0.3162, 0.4365, 0.355], ["H", "2i", 0.0697, 0.8143, 0.1907], ["H", "2i", 0.09, 0.6897, 0.3372], ["H", "2i", 0.1617, 0.7362, 0.7867], ["H", "2i", 0.1759, 0.5604, 0.4972], ["H", "2i", 0.2759, 0.5257, 0.8692], ["H", "2i", 0.3039, 0.1364, 0.9398], ["H", "2i", 0.351, 0.0564, 0.0497], ["H", "2i", 0.3497, 0.3884, 0.4269], ["H", "2i", 0.3658, 0.4237, 0.0285], ["H", "2i", 0.4507, 0.3144, 0.2078]], "relaxed_in": "r²SCAN+rVV10", "before_relaxation": {"source": "a measured one from the Crystallography Open Database", "space_group": "P-1", "cell": {"a": 7.592, "b": 10.05, "c": 10.26, "alpha": 105.94, "beta": 91.93, "gamma": 98.77}, "sites": [["Co", "1a", 0, 0, 0], ["Mo", "2i", 0.0004, 0.0908, 0.3784], ["Mo", "2i", 0.2994, 0.1913, 0.6387], ["Mo", "2i", 0.4991, 0.9224, 0.6366], ["C", "2i", 0.1542, 0.7164, 0.8901], ["C", "2i", 0.1748, 0.6088, 0.3011], ["C", "2i", 0.1859, 0.6439, 0.068], ["C", "2i", 0.2157, 0.6144, 0.9349], ["C", "2i", 0.218, 0.5417, 0.3921], ["C", "2i", 0.2262, 0.5711, 0.1679], ["C", "2i", 0.318, 0.4574, 0.1351], ["C", "2i", 0.359, 0.3945, 0.2285], ["O", "2i", 0.0021, 0.7347, 0.5935], ["O", "2i", 0.0127, 0.0285, 0.2073], ["O", "2i", 0.0424, 0.1243, 0.5954], ["O", "2i", 0.2525, 0.9628, 0.6171], ["O", "2i", 0.2583, 0.0914, 0.415], ["O", "2i", 0.2633, 0.0956, 0.009], ["O", "2i", 0.3108, 0.2339, 0.8124], ["O", "2i", 0.3267, 0.3499, 0.6032], ["O", "2i", 0.423, 0.7518, 0.6247], ["O", "2i", 0.4513, 0.9987, 0.1953], ["O", "2i", 0.4824, 0.8741, 0.4083], ["N", "2i", 0.091, 0.8053, 0.9905], ["N", "2i", 0.1089, 0.7565, 0.0998], ["N", "2i", 0.3123, 0.4367, 0.3539], ["H", "2i", 0.075, 0.7936, 0.1788], ["H", "2i", 0.1093, 0.6815, 0.3275], ["H", "2i", 0.1565, 0.7224, 0.8013], ["H", "2i", 0.1834, 0.5682, 0.4803], ["H", "2i", 0.2671, 0.5404, 0.8844], ["H", "2i", 0.2928, 0.1116, 0.9349], ["H", "2i", 0.3366, 0.0512, 0.0365], ["H", "2i", 0.3429, 0.396, 0.4126], ["H", "2i", 0.3511, 0.4249, 0.047], ["H", "2i", 0.4213, 0.3197, 0.2046]]}}, "values": {"formation_energy_eV_per_atom": -0.882, "energy_above_hull_meV_per_atom": 151, "cohesive_energy_eV_per_atom": 5.14, "band_gap_eV": 1.4, "gap_is_direct": true, "least_direct_gap_eV": 1.4, "density_g_per_cm3": 2.94, "volume_Å3_per_atom": 10.21, "magnetic_order": "ferromagnetic", "kind_of_order_is_decided_in_this_method": false, "net_moment_μB_per_formula_unit": 3.0, "covalent_groups_of_non_metals_per_formula_unit": {"C8H8N3": 2, "H2O": 2}, "dimensions_of_bonding": 2, "is_polar": false, "nearest_neighbours_Å": {"O–H": 0.97, "N–H": 1.02, "C–H": 1.08, "C–N": 1.34, "N–N": 1.34, "C–C": 1.37, "Mo–O": 1.7, "Co–O": 1.99}, "neighbours": {"Co": "4 O (2 at 1.99 and 2 at 2.05 Å) and 2 N at 2.12 Å [CoO₄N₂ octahedron, angles 85 to 95°]", "Mo1 and Mo3": "6 O at 1.70 to 2.31 Å [MoO₆ octahedron, uneven bonds, angles 72 to 104°]", "Mo2": "6 O (4 at 1.72 to 1.96 and 2 at 2.26 to 2.29 Å) [MoO₆ octahedron, uneven bonds, angles 72 to 106°]", "C1, C5 and C8": "1 H at 1.08 Å, 1 N at 1.34 Å and 1 C at 1.37 to 1.39 Å (N–C–C 111 to 120°)", "C2, C4 and C7": "1 H at 1.08 Å and 2 C at 1.37 to 1.40 Å (C–C–C 105 to 120°)", "C3": "1 N at 1.35 Å and 2 C at 1.39 and 1.45 Å", "C6": "3 C (2 at 1.40 and 1 at 1.45 Å)", "O1, O7, O8, O9 and O10": "1 Mo at 1.70 to 1.72 Å", "O2": "1 Mo at 1.74 Å and 1 Co at 1.99 Å (Mo–O–Co 165°)", "O3": "3 Mo (1 at 1.96, 1 at 2.15 and 1 at 2.27 Å)", "O4 and O5": "3 Mo (2 at 1.89 to 2.02 and 1 at 2.26 to 2.29 Å, the nearest two 151 to 156° apart)", "O6": "2 H at 0.97 and 0.98 Å (111° apart) and 1 Co at 2.05 Å", "O11": "3 Mo (1 at 1.90, 1 at 2.18 and 1 at 2.31 Å)", "N1": "1 N at 1.34 Å, 1 C at 1.34 Å (N–N–C 106°) and 1 Co at 2.12 Å", "N2": "1 H at 1.02 Å, 1 N at 1.34 Å and 1 C at 1.35 Å (N–N–C 112°)", "N3": "1 H at 1.03 Å and 2 C at 1.34 Å (C–N–C 122°)", "H1": "1 N at 1.02 Å, facing 1 O at 2.24 Å (N–H···O 116°)", "H2, H3, H4, H5, H9 and H10": "1 C at 1.08 Å", "H6 and H7": "1 O at 0.97 to 0.98 Å, facing 1 O at 1.78 to 1.82 Å (O–H···O 152 to 159°)", "H8": "1 N at 1.03 Å, facing 1 O at 1.96 Å (N–H···O 152°)"}, "shortest_distances_of_other_pairs_Å": {"Mo–Mo": 3.28, "Co–Mo": 3.7}, "lowest_mixture_of_other_formulas": [{"formula": "NH4CH2O2N", "space_group": "Ibam", "share_of_atoms": 0.349, "formation_energy_eV_per_atom": -0.731, "structure_is_from": "the Materials Project"}, {"formula": "MoO2", "space_group": "P2_1/c", "share_of_atoms": 0.232, "formation_energy_eV_per_atom": -2.156, "structure_is_from": "the Materials Project"}, {"formula": "C", "share_of_atoms": 0.172}, {"formula": "(NH4)2MoO4", "space_group": "P2_1/c", "share_of_atoms": 0.106, "formation_energy_eV_per_atom": -1.036, "structure_is_from": "the Materials Project"}, {"formula": "CoCO3", "space_group": "R-3c", "share_of_atoms": 0.07, "formation_energy_eV_per_atom": -1.426, "structure_is_from": "the Materials Project"}, {"formula": "NH4HCO3", "space_group": "Pccn", "share_of_atoms": 0.07, "formation_energy_eV_per_atom": -0.965, "structure_is_from": "the Materials Project"}], "energy_above_that_mixture_meV_per_atom": 151}, "measured": ["Measured at an unlisted temperature: a = 7.592 Å, b = 10.050 Å, c = 10.260 Å, α = 105.94°, β = 91.93° and γ = 98.77° (Li et al., Journal of Solid State Chemistry, 2014; COD 1562306). The relaxed volume is 2.2% smaller. In the measured cell, the relaxed fractional coordinates put every atom but H within 0.12 Å of its measured place, and every H within 0.25 Å. A measured place of H is often rough, above all where it was found with X-rays, which hardly see H and put it too near the atom that it is bonded to. One C atom's nearest N in the measured crystal lies at 1.32 Å, and in the relaxed one those two lie 1.35 Å apart. Either the calculation or the measurement may be at fault, since published coordinates are often much less sure than the cell."], "notes_on_the_results": {"notes": ["DFT reaches this structure both by itself and after a learned potential has taken the relaxation's first steps. No distortion of lower symmetry was looked for, except any that an order of spins or orbitals brings, so the crystal may be unstable against one.", "Through its 4 O and 2 N, Co shares corners with 2 Mo. Through its 6 O, Mo1 shares edges with 3 Mo, and corners with 1 Co and 2 Mo (Mo–O–Mo 151 to 156°). Through its 6 O, Mo2 shares edges with 4 Mo. Through its 6 O, Mo3 shares edges with 3 Mo, and corners with 2 Mo (Mo–O–Mo 151 to 156°). That count leaves out C.", "The strongest bonds, judged by their lengths, form layers, and the shortest contact between those is O–H at 1.96 Å. Between atoms other than H it is O–N at 2.84 Å.", "The formation energy is relative to ferromagnetic fcc Co (lower in r²SCAN+rVV10 than its usual form), bcc Mo, graphite, O₂ molecules, N₂ molecules and H₂ molecules.", "The magnetic order is undecided, since the lowest states are too close to rank with confidence. The spins lie 7.6 Å or more apart and hardly couple, so they would be paramagnetic at all but the lowest temperatures.", "The gap depends on the order: in r²SCAN+rVV10 and on the same k-points, another state, with opposed spins and no net moment, has a gap that is 0.06 eV wider.", "The band gap is direct, at the zone-boundary point k = (0.5, 0, 0). Both edges of the gap belong to the minority spin. The valence bands are as high at the zone-boundary point k = (0.5, −0.5, 0), to within 0.01 eV. Here k is in the reciprocal axes of the conventional cell."]}, "run_times": {"relaxation_and_ground_state": ["The learned potential PET-OMat, first guess at the structure, which DFT may not use (71 atoms): 33 s on 4 vCPUs (AMD EPYC).", "r²SCAN+rVV10 single point, 18 runs: from 9 s (71 atoms, 12 k-points, light settings) to 90 s (71 atoms, 72 k-points, spin-polarised) on 16 vCPUs (AMD EPYC), summing to 9.5 min.", "r²SCAN+rVV10 relaxation, 8 runs (spin-polarised): from 30 s (71 atoms, 18 k-points, 2 steps) to 4.2 min (142 atoms, 36 k-points, 2 steps) on 16 vCPUs (AMD EPYC), summing to 15 min.", "r²SCAN+rVV10 single point with band energies, 2 runs (71 atoms, 72 k-points, spin-polarised): 1.7 min (bands at 66 k-points) and 1.9 min (bands at 67 k-points) on 16 vCPUs (AMD EPYC).", "Together these used 7.4 vCPU-hours."]}}